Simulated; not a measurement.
{"title": "On fluorinated α-Al₂O₃(0001), with 15.3 F per nm², SiFCl₃ hands one Cl to one Al atom, and leaves with one of the surface's halogen atoms", "sort": "barrier of a ligand exchange", "process": "A model of a step in thermal atomic layer etching. Materials and reagents are varied systematically, so this pair needn't be a known or workable etch.", "equation": "F* + SiFCl₃ → Cl* + SiF₂Cl₂", "notation": "A star marks what is bound to the surface. Each gas is the one written molecule, though some would condense or form dimers, as those of Al and Ga do strongly.", "surface": "fluorinated α-Al₂O₃(0001), with 15.3 F per nm². The reacting atom is one of the top Al atoms, chosen for its bonds to F. It starts with 3 O and 3 F as neighbours, of which no F is terminal. Only paths that hand the ligand to that atom were searched.", "series": [{"series": "On fluorides and fluorinated surfaces, SiFCl₃ hands one Cl to a metal atom, and leaves with one of the surface's halogen atoms", "what_changes": "the surface", "here": "fluorinated α-Al₂O₃(0001), with 15.3 F per nm²"}, {"series": "On fluorinated α-Al₂O₃(0001), with 15.3 F per nm², a reagent hands one Cl to one Al atom, and leaves with one of the surface's halogen atoms", "what_changes": "the reagent", "here": "SiFCl₃"}, {"series": "On fluorinated α-Al₂O₃(0001), with 15.3 F per nm², a compound of Si hands one Cl to one Al atom, and leaves with one of the surface's halogen atoms", "what_changes": "the ligands that stay", "here": "SiFCl₃"}], "method": {"slab": "The slab was cut from the bulk crystal, with 4 Al–O₃–Al layers, of which the lowest is held. Each outer Al and its three O were replaced by three F. Its back has the same ending, which is held too. For this record DFT relaxed all but the 28 held atoms of the slab's 126 (Al₄₂O₄₂F₄₂), in a periodic cell of 12.58 by 12.58 Å at 120° (1.37 nm²) that is 25 Å high.", "dft": "Plane-wave PAW DFT, with a cutoff of 570 eV (around which the plane waves fade out), the Γ point alone, Gaussian smearing of 0.02 eV and a dipole correction. Each gas is one molecule in a box, at the same cutoff. Structures were converged on r²SCAN+rVV10's own forces, to 0.03 eV/Å unless a doubt says otherwise, by our optimiser, in which a learned potential only chooses the next point. Each energy is then a single point with a search for lower electronic states, magnetic ones included. The values in HSE06-D3(BJ), rev-vdW-DF2, RPBE and ωB97M-V are such single points on r²SCAN+rVV10's structures, and not those methods' own minima or saddles. RPBE has no dispersion term, so can put a state that dispersion binds, as it does a large adsorbed molecule, far too high.", "search": "Paths were searched with the potential PET-MAD (PET-MAD-S 1.6, learned from r²SCAN without spin), with D3(BJ) added. From 48 choices of reacting atoms it relaxed 200 poses with the bonds half made, tried to climb from 33 of them to saddles, and drove the bonds from 20 other starts, and found 52 paths, repeats included. The choices were of these sorts: Si goes to a bridging F of the same Al atom; Si goes to a bridging F that isn't bonded to that Al atom. 3 of the lowest paths were then tried in DFT. The record gives one that runs downhill from the gas if there is one, and otherwise the lowest, preferring those without side reactions. Each saddle has a negative curvature in DFT, and was followed down on both sides. A lower path, or another reaction altogether, may exist. Any barrier between the gas and the path's start wasn't searched for in DFT. Where a path's products lie above its saddle, it was ranked mostly by their energy in the potential. The potential also searched for deeper bound states, from about 30 starts in which the ligand had already passed. By the potential, none was deep enough for its rise to the products to exceed the path's largest.", "zero_point_terms": "They are harmonic, from the vibrations of 6 atoms at and around the reacting bonds, with all the others held. None is given for a value whose free molecule isn't wholly among those atoms.", "warnings": "The optimiser's points go through the program's interface for dynamics, which can warn of a trajectory's energy whenever the search jumps to an unrelated structure. A real change of electronic state at a given structure shows against its single point, and is then listed as a doubt."}, "known_errors": ["This sort missed our check against the temperatures at which chlorosilanes begin to exchange Cl for F on fluoride powders, which tests only an order. Over 14 cases, the path's highest point over the free reagent in r²SCAN+rVV10 put 16 of 22 like pairs (73%) in the measured order, where the mark was 75% and chance gives 50%. No other reagent or sort of surface was tested. Si(CH₃)₄, which doesn't react, lay above SiCl₄ on 5 of the 5 fluorides that have both values, where the mark was 5 of 6. No single step's measured barrier was found.", "A search with twice the effort and another seed led DFT to a highest saddle or a product over 0.1 eV lower in 8 of 28 repeated cases (by up to 1.19 eV), and to another sort of outcome in 3. On bare oxides alone, it found a lower one in 4 of 7. A finer k-mesh changed 14 cases' energies by 0.003 eV on average (0.4% of their mean size), and by at most 0.01.", "Molecules and crystals passed our check of the changes between like cases, against measured or tabulated enthalpies, which include the vibrations that these energies lack. r²SCAN+rVV10's mean errors, with their shares of the enthalpies' mean size, were 0.17 eV (5%) for 19 sublimations of halides, 0.10 eV (9%) for 13 gaseous dimers and adducts, 0.31 eV (33%) for 9 gas reactions that each exchange two to four F for Cl (half of it from InF₃ alone) and 0.33 eV (35%) for 4 reactions that form gaseous acetylacetonates. In the first two groups its values mostly lie above the enthalpies. On r²SCAN+rVV10's structures the four shares were 4, 8, 50 and 52% in HSE06-D3(BJ); 11, 10, 39 and 46% in rev-vdW-DF2; 43, 42, 41 and 53% in RPBE; 4, 5, 35 and 24% in ωB97M-V.", "Energies are electronic ones, extrapolated to no smearing, with no zero-point, thermal or entropy terms and no spin–orbit coupling. They hold for this slab and coverage, and the slab's size wasn't varied for this case."], "doubts": ["Its metal atoms are sixfold, under a closed layer of bridging F, so it's probably far less reactive than a rough fluorinated surface.", "Some of these results are doubtful; see the notes after them."], "reacting_bonds": {"site_and_mechanism": "Si goes to a bridging F that isn't bonded to that Al atom", "bonds_to_form": ["Cl131–Al104", "Si127–F110"], "bonds_to_break": ["Si127–Cl131"], "bonds_free_to_break_or_stay": ["F110–Al95", "F110–Al99"]}, "outcome": "One saddle was found on the path.", "values": [{"quantity": "barrier", "definition": "The energy of the saddle less that of the path's start.", "eV": {"r²SCAN+rVV10": 3.19, "HSE06-D3(BJ)": 3.24, "rev-vdW-DF2": 3.12, "RPBE": 3.65, "ωB97M-V": 3.11}, "agreement": "The slab's 4 methods with dispersion span 0.13 eV, or 4% of r²SCAN+rVV10's value.", "zero_point_term_to_add_eV": {"r²SCAN+rVV10": -0.04}}, {"quantity": "saddle's energy from the gas", "definition": "The energy of the saddle less that of the reactants apart. It's negative where the saddle lies below the gas's level.", "eV": {"r²SCAN+rVV10": 2.88, "HSE06-D3(BJ)": 2.85, "rev-vdW-DF2": 2.87, "RPBE": 3.83, "ωB97M-V": 2.79}, "agreement": "The slab's 4 methods with dispersion agree on the sign, and span 0.09 eV, or 3% of r²SCAN+rVV10's value. RPBE, without dispersion, has the same sign as r²SCAN+rVV10."}, {"quantity": "reverse barrier", "definition": "The energy of the saddle less that of the path's end.", "eV": {"r²SCAN+rVV10": 1.04, "HSE06-D3(BJ)": 1.04, "rev-vdW-DF2": 1.11, "RPBE": 1.56, "ωB97M-V": 1.05}, "agreement": "The slab's 4 methods with dispersion span 0.07 eV, or 7% of r²SCAN+rVV10's value.", "zero_point_term_to_add_eV": {"r²SCAN+rVV10": -0.03}}, {"quantity": "largest rise", "definition": "Each method's own largest rise from one state to a later one, between the reactants and the products, among the states that it calculated. In r²SCAN+rVV10 it's from the path's start to the saddle.", "eV": {"r²SCAN+rVV10": 3.19, "HSE06-D3(BJ)": 3.24, "rev-vdW-DF2": 3.12, "RPBE": 3.83, "ωB97M-V": 3.11}, "agreement": "The slab's 4 methods with dispersion span 0.13 eV, or 4% of r²SCAN+rVV10's value.", "zero_point_term_to_add_eV": {"r²SCAN+rVV10": -0.04}}, {"quantity": "adsorption energy", "definition": "The energy of the path's start less that of the reactants apart. It's negative where the gas binds, before it reacts. Only places near the reacting sites were searched.", "eV": {"r²SCAN+rVV10": -0.3, "HSE06-D3(BJ)": -0.39, "rev-vdW-DF2": -0.25, "RPBE": 0.18, "ωB97M-V": -0.32}, "agreement": "The slab's 4 methods with dispersion agree on the sign, and span 0.14 eV, or 47% of r²SCAN+rVV10's value. RPBE, without dispersion, has the opposite sign to r²SCAN+rVV10."}, {"quantity": "reaction energy", "definition": "The energy of the products apart less that of the reactants apart. It's negative where the step releases energy. The surface after was relaxed from this path's end, and may not be in its lowest form.", "eV": {"r²SCAN+rVV10": 2.74, "HSE06-D3(BJ)": 2.67, "rev-vdW-DF2": 2.42, "RPBE": 1.91, "ωB97M-V": 2.65}, "agreement": "The slab's 4 methods with dispersion agree on the sign, and span 0.32 eV, or 12% of r²SCAN+rVV10's value. RPBE, without dispersion, has the same sign as r²SCAN+rVV10."}, {"quantity": "reaction energy before anything leaves", "definition": "The energy of the path's end less that of the reactants apart.", "eV": {"r²SCAN+rVV10": 1.85, "HSE06-D3(BJ)": 1.81, "rev-vdW-DF2": 1.76, "RPBE": 2.27, "ωB97M-V": 1.74}, "agreement": "The slab's 4 methods with dispersion agree on the sign, and span 0.11 eV, or 6% of r²SCAN+rVV10's value. RPBE, without dispersion, has the same sign as r²SCAN+rVV10."}, {"quantity": "desorption energy of what leaves", "definition": "The energy of the products apart less that of the path's end. It includes the surface's relaxation afterwards, and no barrier to it was searched for.", "eV": {"r²SCAN+rVV10": 0.9, "HSE06-D3(BJ)": 0.86, "rev-vdW-DF2": 0.65, "RPBE": -0.36, "ωB97M-V": 0.92}, "agreement": "The slab's 4 methods with dispersion agree on the sign, and span 0.27 eV, or 30% of r²SCAN+rVV10's value. RPBE, without dispersion, has the opposite sign to r²SCAN+rVV10."}, {"quantity": "reaction energy once the surface has settled", "definition": "The same equation's energy, with the surface after in the lowest form that a separate search found for the ligand on that atom. It was relaxed by DFT, at a cutoff of 570 eV throughout, and no path to it was calculated. This record's doubts don't cover that form.", "eV": {"r²SCAN+rVV10": 0.6, "rev-vdW-DF2": 0.61, "RPBE": 0.83, "HSE06-D3(BJ)": 0.49, "ωB97M-V": 0.53}, "agreement": "The slab's 4 methods with dispersion agree on the sign, and span 0.12 eV, or 20% of r²SCAN+rVV10's value. RPBE, without dispersion, has the same sign as r²SCAN+rVV10."}], "notes": ["No rate is given, since the barrier or the vibrations that were calculated don't support one."], "states": {"about": "All of these are r²SCAN+rVV10's, unless a key names another method. An atom's number is its place in the cell, and a bonded neighbour is any atom within about 1.3 times the sum of the covalent radii, which at a saddle can be a mere contact. Energies count from the surface before the step, with any arriving gas far away. An imaginary wavenumber is from DFT's curvature along a direction that the optimiser's model gave, so its size is a lower limit. A slab's gap and edges are those of the whole thin slab at its k-points, surface states and underside included, so they aren't the material's own. Where a molecule has no bound empty level, its LUMO is a state of its box. The dipole is the whole cell's, and is positive where its positive end is on top.", "in_order": [{"state": "the surface before the step", "is": "a minimum", "lengths_Å": {"F110–Al95": 1.84, "F110–Al99": 1.76}, "bonded_neighbours_Å": {"Al95": "F110 1.84, F113 1.85, F119 1.85, O81 1.88, O73 1.88, O88 1.88", "Al99": "F106 1.76, F123 1.76, F110 1.76, O86 1.92, O89 1.92, O81 1.92", "Al104": "F113 1.76, F116 1.76, F120 1.76, O79 1.92, O74 1.92, O73 1.92", "F110": "Al99 1.76, Al95 1.84"}, "bader_charges_e": {"Al95": 2.62, "Al99": 2.62, "Al104": 2.62, "F110": -0.89}, "gap_eV": {"r²SCAN+rVV10": 7.71, "HSE06-D3(BJ)": 8.7}, "band_edges_from_the_vacuum_eV": {"r²SCAN+rVV10": {"highest_filled": -9.32, "lowest_empty": -1.61}, "HSE06-D3(BJ)": {"highest_filled": -10.19, "lowest_empty": -1.5}}, "dipole_e_Å": -0.04}, {"state": "the arriving gas", "is": "a molecule of SiCl₃F", "lengths_Å": {"Si127–Cl131": 2.01}, "bonded_neighbours_Å": {"Si127": "F128 1.57, Cl129 2.01, Cl131 2.01, Cl130 2.01", "Cl131": "Si127 2.01"}, "bader_charges_e": {"Si127": 3.14, "Cl131": -0.76}, "homo_lumo_gap_eV": {"r²SCAN+rVV10": 7.46, "HSE06-D3(BJ)": 8.19}}, {"state": "the path's start", "is": "a minimum", "energy_eV": -0.3, "lengths_Å": {"Cl131–Al104": 4.54, "Si127–F110": 3.39, "Si127–Cl131": 2.01, "F110–Al95": 1.85, "F110–Al99": 1.76}, "bonded_neighbours_Å": {"Al95": "F119 1.84, F113 1.85, F110 1.85, O81 1.88, O88 1.88, O73 1.88", "Al99": "F106 1.76, F123 1.76, F110 1.76, O89 1.92, O86 1.92, O81 1.92", "Al104": "F120 1.76, F116 1.76, F113 1.76, O74 1.92, O73 1.92, O79 1.92", "F110": "Al99 1.76, Al95 1.85", "Si127": "F128 1.58, Cl131 2.01, Cl130 2.01, Cl129 2.01", "Cl131": "Si127 2.01"}, "bader_charges_e": {"Al95": 2.62, "Al99": 2.62, "Al104": 2.62, "F110": -0.89, "Si127": 3.14, "Cl131": -0.75, "sum over the atoms from the gas": 0.01}, "gap_eV": {"r²SCAN+rVV10": 6.95, "HSE06-D3(BJ)": 7.73}, "dipole_e_Å": 0.02}, {"state": "the saddle", "is": "a saddle", "energy_eV": 2.88, "lengths_Å": {"Cl131–Al104": 2.29, "Si127–F110": 1.75, "Si127–Cl131": 2.67, "F110–Al95": 2.52, "F110–Al99": 2.01}, "angles_deg": {"Si127–Cl131–Al104": 106, "Cl131–Si127–F110": 84, "Al95–F110–Si127": 140, "Al99–F110–Si127": 128}, "imaginary_wavenumber_per_cm": 140, "bonded_neighbours_Å": {"Al95": "O88 1.77, O73 1.80, O81 1.82, F113 1.81, F119 1.86", "Al99": "F123 1.74, F106 1.75, F110 2.01, O89 1.88, O86 1.89, O81 1.91", "Al104": "F120 1.72, F116 1.73, F113 1.73, O73 2.20, Cl131 2.29", "F110": "Si127 1.75, Al99 2.01", "Si127": "F128 1.59, F110 1.75, Cl129 2.01, Cl130 2.01, Cl131 2.67", "Cl131": "Al104 2.29, Si127 2.67"}, "bader_charges_e": {"Al95": 2.6, "Al99": 2.62, "Al104": 2.61, "F110": -0.91, "Si127": 3.13, "Cl131": -0.74}, "gap_eV": {"r²SCAN+rVV10": 5.14, "HSE06-D3(BJ)": 6.05}, "dipole_e_Å": 0.04, "other_bonds_since_the_reactants": "O74–Al104 and O79–Al104 parted"}, {"state": "the path's end", "is": "a minimum", "energy_eV": 1.85, "lengths_Å": {"Cl131–Al104": 2.07, "Si127–F110": 1.66, "Si127–Cl131": 4.02, "F110–Al95": 2.73, "F110–Al99": 2.02}, "bonded_neighbours_Å": {"Al95": "O73 1.74, O88 1.78, O81 1.88, F119 1.88, F113 1.90", "Al99": "F123 1.75, F106 1.76, F110 2.02, O89 1.84, O86 1.87, O81 1.87", "Al104": "F116 1.69, F120 1.70, F113 1.72, Cl131 2.07", "F110": "Si127 1.66, Al99 2.02", "Si127": "F128 1.56, F110 1.66, Cl129 1.98, Cl130 1.98", "Cl131": "Al104 2.07"}, "bader_charges_e": {"Al95": 2.61, "Al99": 2.61, "Al104": 2.6, "F110": -0.9, "Si127": 3.22, "Cl131": -0.81}, "gap_eV": {"r²SCAN+rVV10": 5.95, "HSE06-D3(BJ)": 7.04}, "dipole_e_Å": 0.69, "other_bonds_since_the_reactants": "O73–Al104, O74–Al104 and O79–Al104 parted"}, {"state": "the surface after the step", "is": "a minimum", "lengths_Å": {"Cl131–Al104": 2.06}, "bonded_neighbours_Å": {"Al95": "O73 1.74, O88 1.77, O81 1.88, F113 1.87, F119 1.88", "Al99": "F106 1.73, F123 1.74, O89 1.79, O81 1.85, O86 1.86", "Al104": "F116 1.70, F120 1.71, F113 1.73, Cl131 2.06", "Cl131": "Al104 2.06"}, "bader_charges_e": {"Al95": 2.6, "Al99": 2.6, "Al104": 2.59, "Cl131": -0.81}, "gap_eV": {"r²SCAN+rVV10": 5.27, "HSE06-D3(BJ)": 6.5}, "band_edges_from_the_vacuum_eV": {"r²SCAN+rVV10": {"highest_filled": -8.35, "lowest_empty": -3.08}, "HSE06-D3(BJ)": {"highest_filled": -9.27, "lowest_empty": -2.77}}, "dipole_e_Å": 0.18, "other_bonds_since_the_reactants": "O73–Al104, O74–Al104 and O79–Al104 parted"}, {"state": "the leaving gas", "is": "a molecule of SiCl₂F₂", "lengths_Å": {"Si127–F110": 1.57}, "bonded_neighbours_Å": {"F110": "Si127 1.57", "Si127": "F128 1.57, F110 1.57, Cl129 2.01, Cl130 2.01"}, "bader_charges_e": {"F110": -0.85, "Si127": 3.24}, "homo_lumo_gap_eV": {"r²SCAN+rVV10": 8.04, "HSE06-D3(BJ)": 8.62}}]}, "structures": {"about": "Positions in Å of the reacting groups and the atoms that hold them, with the vacuum along +z. The minima and saddles are r²SCAN+rVV10's. The slab is periodic in its plane, so two bonded atoms may be printed a cell apart.", "the path's start": "O73 1.11 0.96 10.24; O74 0.28 -1.44 10.24; O79 -1.39 0.48 10.24; O81 3.87 1.67 10.24; O86 2.21 3.59 10.24; O88 3.10 -1.07 10.24; O89 4.71 4.07 10.24; Al95 2.70 0.52 11.16; Al99 3.60 3.11 11.48; Al104 0.00 0.00 11.48; F106 3.11 4.59 12.31; F110 2.56 1.95 12.31; F113 1.52 -0.31 12.31; F116 -1.03 -1.15 12.31; F119 4.01 -0.08 12.30; F120 -0.49 1.47 12.31; F123 5.11 2.79 12.31; Si127 2.61 2.20 15.69; F128 3.54 3.08 14.77; Cl129 2.95 2.75 17.60; Cl130 3.09 0.26 15.42; Cl131 0.70 2.54 15.18", "the saddle": "O73 1.13 1.01 10.38; O74 0.30 -1.48 10.21; O79 -1.42 0.52 10.22; O81 3.84 1.68 10.30; O86 2.20 3.58 10.30; O88 3.16 -1.14 10.15; O89 4.70 4.08 10.24; Al95 2.73 0.38 10.94; Al99 3.62 3.16 11.47; Al104 0.16 0.15 12.15; F106 3.10 4.61 12.32; F110 2.55 2.08 12.79; F113 1.76 -0.52 12.16; F116 -1.02 -1.10 12.32; F119 4.04 -0.03 12.20; F120 -0.51 1.73 12.25; F123 5.11 2.79 12.29; Si127 2.59 2.17 14.54; F128 3.79 3.21 14.50; Cl129 1.17 3.34 15.36; Cl130 3.51 0.62 15.42; Cl131 0.56 0.43 14.38", "the path's end": "O73 1.18 1.03 10.20; O74 0.31 -1.51 10.20; O79 -1.45 0.52 10.19; O81 3.83 1.67 10.34; O86 2.22 3.60 10.29; O88 3.10 -1.14 10.21; O89 4.73 4.08 10.22; Al95 2.60 0.39 10.96; Al99 3.65 3.19 11.42; Al104 -0.04 -0.01 13.06; F106 3.14 4.63 12.30; F110 2.71 2.26 12.95; F113 1.55 -0.17 12.43; F116 -1.09 -1.15 12.37; F119 3.91 -0.05 12.25; F120 -0.46 1.52 12.44; F123 5.12 2.82 12.31; Si127 2.91 2.50 14.58; F128 4.05 3.56 14.71; Cl129 1.19 3.22 15.24; Cl130 3.47 0.76 15.33; Cl131 -0.07 -0.13 15.13"}, "notes_on_the_results": {"doubts": ["By the surface after the step, Al104 has lost 3 further bonds and risen 1.6 Å. So this path also pulls that atom from its site, and says little about the step at a more open one.", "This path leaves the surface 2.14 eV above its lowest form, so its reaction energy, and any rise to its products, overstate what the exchange has to cost."]}, "run_times": ["search for a molecule's low forms with the learned potential OrbMol-v2, 2 runs (5 atoms): 13 to 18 s each on 8 vCPUs (AMD EPYC).", "search for the step's paths with the learned potential PET-MAD and D3(BJ) (131 atoms): 2,009 s on 16 vCPUs (Intel Xeon).", "r²SCAN+rVV10 relaxation, with the learned potential PET-MAD choosing the steps, 6 runs (126 to 131 atoms): 31 to 280 s each on 16 vCPUs (AMD EPYC, Intel Xeon).", "r²SCAN+rVV10 single point, with a search for lower electronic states, 9 runs (126 to 131 atoms): 44 to 118 s each on 16 vCPUs (AMD EPYC, Intel Xeon, Intel Xeon 6975P-C).", "r²SCAN+rVV10 relaxation of a molecule in the DFT code, with the learned potential PET-MAD choosing the steps, 3 runs (5 atoms): 46 to 96 s each on 8 vCPUs (Intel Xeon).", "r²SCAN+rVV10 single point of a molecule in the DFT code, with a search for lower electronic states, 5 runs (5 atoms): 35 to 48 s each on 8 vCPUs (AMD EPYC, Intel Xeon).", "r²SCAN+rVV10 search for saddles and their ends in the DFT code, with the learned potential PET-MAD choosing the steps (131 atoms): 701 s on 16 vCPUs (AMD EPYC).", "rev-vdW-DF2 single point of a molecule in the DFT code, with a search for lower electronic states, 4 runs (5 atoms): 26 to 35 s each on 8 vCPUs (AMD EPYC, Intel Xeon).", "RPBE single point of a molecule in the DFT code, with a search for lower electronic states, 4 runs (5 atoms): 12 to 45 s each on 8 vCPUs (AMD EPYC, Intel Xeon).", "HSE06-D3(BJ) single point of a molecule in the DFT code, with a search for lower electronic states, 4 runs (5 atoms): 28 to 98 s each on 8 vCPUs (AMD EPYC, Intel Xeon).", "ωB97M-V single point of a molecule in the DFT code, with a search for lower electronic states, 4 runs (5 atoms): 92 to 277 s each on 8 vCPUs (AMD EPYC, Intel Xeon).", "rev-vdW-DF2 single point, with a search for lower electronic states, 2 runs (126 atoms): 33 to 46 s each on 16 vCPUs (AMD EPYC).", "RPBE single point, with a search for lower electronic states, 2 runs (126 atoms): 21 to 27 s each on 16 vCPUs (AMD EPYC).", "HSE06-D3(BJ) single point, with a search for lower electronic states, 2 runs (126 atoms): 12 to 15 s each on one H200.", "ωB97M-V single point, with a search for lower electronic states, 2 runs (126 atoms): 25 to 28 s each on one H200.", "rev-vdW-DF2 single points on 4 structures in the DFT code, with a search for lower electronic states (131 atoms): 339 s on 16 vCPUs (Intel Xeon).", "RPBE single points on 4 structures in the DFT code, with a search for lower electronic states (131 atoms): 177 s on 16 vCPUs (Intel Xeon).", "HSE06-D3(BJ) single points on 4 structures in the DFT code, with a search for lower electronic states (131 atoms): 52 s on one H100.", "ωB97M-V single points on 4 structures in the DFT code, with a search for lower electronic states (131 atoms): 108 s on one H100.", "r²SCAN+rVV10 force constants by finite differences in the DFT code, 5 runs (126 to 131 atoms): 263 to 758 s each on 16 vCPUs (Intel Xeon).", "r²SCAN+rVV10 force constants by finite differences in the DFT code, 2 runs (5 atoms): 68 to 69 s each on 8 vCPUs (Intel Xeon).", "search for bound states with the learned potential PET-MAD and D3(BJ) (131 atoms): 271 s on 16 vCPUs (AMD EPYC).", "search for low forms with the learned potential PET-MAD and D3(BJ) (126 atoms): 1,350 s on 16 vCPUs (AMD EPYC).", "r²SCAN+rVV10 relaxation of a molecule in the DFT code, with the learned potential OrbMol-v2 choosing the steps, 2 runs (5 atoms): 16 to 32 s each on 16 vCPUs (AMD EPYC)."]}